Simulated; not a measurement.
{"formula": "Sr2Pb2YCu3O8", "space_group": "Pmna", "property": "relaxed structure and formation energy", "method": {"name": "r²SCAN+U (U = 3 eV on Cu)", "program": "dft", "known_error": "On oxides, oxysalts and halides of mono- and divalent Cu in our tests, each left out of the fit of its elements' energies, it missed measured formation enthalpies by 0.02 eV per atom on average. Its competing phases and elements may have used any of our builds. Put on one zero, their energies agreed within 0.13 meV per atom in nine of ten, but about one magnetic run in fifty ended in another state."}, "notes": ["A learned potential took the relaxation's first steps, and DFT finished it. No distortion of lower symmetry was looked for, except any that an order of spins or orbitals brings, so the crystal may be unstable against one.", "The values with spin–orbit coupling rest on a further run, with no atom moved and the spins started along c. All the others leave it out. In our tests on four compounds of Pb, formation energies lay 0.12 eV per atom below measured enthalpies on average without the coupling, and 0.03 below with it.", "The hull is built from a list of measured and predicted phases of these elements, in the same method. Most of those were relaxed by a learned potential and then loosely by DFT, which in a few left the potential's cell as it was.", "The energies of the metals with a U, and of O₂, F₂ and Cl₂, each have a shift that is fitted to measured formation enthalpies.", "A label such as Cu1 counts that element's sites, in the structure's order.", "In our tests on ten oxides and oxychlorides of divalent Cu, the gap in r²SCAN with a U missed measured ones by 0.4 eV on average, and was from 1.0 too narrow to 0.4 too wide.", "r²SCAN+U can choose the wrong magnetic order, or give one to a crystal that really has none.", "Where Cu is beyond divalent, the gap and the moments can be false: r²SCAN with a U gave both to LaCuO₃, whose films are paramagnetic metals (Wang et al., arXiv:2504.07369, 2025)."], "caution": "Some of these results are doubtful; see the notes after them.", "values": {"formation_energy_eV_per_atom": -1.991, "energy_above_hull_meV_per_atom": 8, "band_gap_eV": 1.17, "gap_is_direct": false, "least_direct_gap_eV": 1.2, "density_g_per_cm3": 7.19, "volume_Å3_per_atom": 14.39, "magnetic_order": "antiferromagnetic", "kind_of_order_is_decided_in_this_method": true, "net_moment_μB_per_formula_unit": 0.0, "formation_energy_with_spin_orbit_eV_per_atom": -1.963, "band_gap_with_spin_orbit_eV": 1.08, "dimensions_of_bonding": 3, "is_polar": false, "nearest_neighbours_Å": {"Cu–O": 1.87, "Pb–O": 2.16, "Y–O": 2.39, "Sr–O": 2.62}, "neighbours": {"Sr": "9 O at 2.62 to 2.81 Å", "Pb": "4 O (1 at 2.16, 1 at 2.30 and 2 at 2.70 Å, the nearest two 91° apart) [PbO₄, all to one side, with angles of 83, 89, 91 and 167°; 1 more O at 3.14 Å]", "Y": "8 O (4 at 2.39 and 4 at 2.40 Å) [YO₈ cube]", "Cu1": "2 O at 1.87 Å (180° apart)", "Cu2": "5 O (4 at 1.92 and 1 at 2.29 Å) [CuO₅ square pyramid]", "O1 and O2": "2 Cu at 1.92 Å (167 to 168° apart), 2 Y at 2.39 to 2.40 Å and 2 Sr at 2.77 to 2.79 Å", "O3": "1 Pb at 2.16 Å, 1 Cu at 2.29 Å (Pb–O–Cu 176°) and 4 Sr (1 at 2.72, 2 at 2.73 and 1 at 2.81 Å)", "O4": "1 Cu at 1.87 Å, 3 Pb (1 at 2.30 and 2 at 2.70 Å) and 1 Sr at 2.62 Å"}, "shortest_distances_of_other_pairs_Å": {"Y–Cu": 3.15, "Pb–Cu": 3.21, "Sr–Cu": 3.23, "Cu–Cu": 3.31, "Sr–Y": 3.46, "Pb–Pb": 3.58, "Sr–Pb": 3.75, "Sr–Sr": 3.82, "Y–Y": 3.82}, "lowest_mixture_of_other_formulas": [{"formula": "SrCuO2", "space_group": "Cmcm", "share_of_atoms": 0.5, "formation_energy_eV_per_atom": -1.993, "structure_is_from": "the Materials Project"}, {"formula": "PbO", "space_group": "P4/nmm", "share_of_atoms": 0.25, "formation_energy_eV_per_atom": -1.322, "structure_is_from": "the Materials Project"}, {"formula": "Y2O3", "space_group": "Ia-3", "share_of_atoms": 0.156, "formation_energy_eV_per_atom": -3.96, "structure_is_from": "the Materials Project"}, {"formula": "Cu2O", "space_group": "Pn-3m", "share_of_atoms": 0.094, "formation_energy_eV_per_atom": -0.575, "structure_is_from": "the Materials Project"}], "energy_above_that_mixture_meV_per_atom": 8}, "structure": {"cell": {"a": 5.365, "b": 15.778, "c": 5.439}, "sites": [["Sr", "4h", 0, 0.2194, 0.0003], ["Pb", "4h", 0, 0.3867, 0.4903], ["Y", "2a", 0, 0, 0], ["Cu", "2d", 0, 0.5, 0], ["Cu", "4h", 0, 0.105, 0.5004], ["O", "4g", 0.25, 0.0925, 0.25], ["O", "4g", 0.25, 0.9092, 0.25], ["O", "4h", 0, 0.2502, 0.5087], ["O", "4h", 0, 0.3836, 0.067]], "relaxed_in": "r²SCAN+U (U = 3 eV on Cu)", "before_relaxation": {"source": "a calculated one from the Materials Project", "space_group": "Pmna", "cell": {"a": 5.416, "b": 15.951, "c": 5.488}, "sites": [["Sr", "4h", 0, 0.221, 0.0033], ["Pb", "4h", 0, 0.3886, 0.4932], ["Y", "2a", 0, 0, 0], ["Cu", "2d", 0, 0.5, 0], ["Cu", "4h", 0, 0.1039, 0.5008], ["O", "4g", 0.25, 0.0923, 0.25], ["O", "4g", 0.25, 0.9093, 0.25], ["O", "4h", 0, 0.2514, 0.5117], ["O", "4h", 0, 0.385, 0.0667]]}}, "notes_on_the_results": {"notes": ["Through its 9 O, Sr shares faces with 4 Sr, 1 Y and 4 Cu, edges with 3 Pb, and corners with 4 Sr, 1 Pb, 4 Y and 1 Cu. Through its 4 O, Pb shares edges with 3 Sr and 2 Pb, and corners with 1 Sr, 2 Pb (Pb–O–Pb 167°) and 4 Cu. Through its 8 O, Y shares faces with 2 Sr, edges with 4 Y and 8 Cu, and corners with 8 Sr. Through its 2 O, Cu1 shares corners with 2 Sr and 6 Pb. Through its 5 O, Cu2 shares faces with 4 Sr, edges with 4 Y, and corners with 1 Pb and 4 Cu (Cu–O–Cu 167 to 168°).", "The formation energy is relative to fcc Sr (ferromagnetic in r²SCAN, unlike the real metal; the moments lower that metal by about 8 meV per Sr atom), fcc Pb, hcp Y (ferromagnetic in r²SCAN, unlike the real metal; the moments lower that metal by about 40 meV per Y atom), Cu's fitted energy and O₂'s fitted energy.", "Another structure of this formula, one from the Materials Project in space group P2_1/c, lies 3 meV per atom below the crystal, which counts as a tie, and has nearly the same volume.", "The relaxed crystal is itself among the listed phases, one from the Materials Project, and the Materials Project or the COD lists a sample in its space group.", "Occupations of the d shells' natural orbitals, out of 1 for each spin, with U = 3 eV on Cu: Cu1, 1.00 × 2, 0.99 × 2, 0.87 in both spins; Cu2, majority 1.00 × 3, 0.98, 0.97 and minority 1.00 × 3, 0.97, 0.42.", "The electrons with a U may settle in several states, and this is the lowest that a search found in this cell.", "The band gap is indirect, from the zone-boundary point k = (0.5, 0, 0.5) to the zone-boundary point k = (0.5, 0.5, 0.5). At their nearest, the two edges' k-points lie 0.20 Å⁻¹ apart. The least direct gap lies at the zone-boundary point k = (0.5, 0, 0.5). Here k is in the reciprocal axes of the conventional cell."]}, "run_times": {"relaxation_and_ground_state": ["The learned potential PET-MAD, first guess at the structure, which DFT may not use (32 atoms): 15 s on 4 vCPUs (Intel Xeon).", "r²SCAN+U single point, 4 runs (32 atoms, spin-polarised): from 26 s (12 k-points, light settings) to 43 s (18 k-points) on 4 vCPUs (AMD EPYC), summing to 2.3 min.", "r²SCAN+U single point, 17 runs: from 13 s (32 atoms, 72 k-points, light settings) to 2.5 min (64 atoms, 36 k-points, spin-polarised, light settings) on 16 vCPUs (AMD EPYC), summing to 19 min.", "r²SCAN+U search for the lowest filling of the orbitals, 2 runs (32 atoms, 9 k-points, spin-polarised, light settings): 89 s to 4.8 min each on 4 vCPUs (AMD EPYC).", "r²SCAN+U relaxation, 3 runs (32 atoms, spin-polarised): from 31 s (18 k-points, 5 steps) to 4.6 min (196 k-points, 6 steps) on 16 vCPUs (AMD EPYC), summing to 6.1 min.", "r²SCAN+U single point with band energies, 5 runs (32 atoms, spin-polarised): from 22 s (12 k-points, bands at 13 k-points) to 98 s (100 k-points, bands at 37 k-points) on 16 vCPUs (AMD EPYC), summing to 5.4 min.", "r²SCAN+U+SOC single point with band energies (32 atoms, 12 k-points, bands at 13 k-points): 55 s on 16 vCPUs (AMD EPYC).", "Together these used 9.1 vCPU-hours."]}}